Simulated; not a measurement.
{"formula": "InI", "space_group": "Cmcm", "property": "electric field gradients and quadrupole couplings", "method": {"name": "r²SCAN+rVV10", "program": "dft", "known_error": "In our tests on 74 crystals, 83 quadrupole couplings of various elements lay typically 10% from the measured ones, and within 25% four times in five, though small ones can be far off."}, "notes": ["The gradients are for atoms at rest. Vzz is the tensor's principal value of largest size. A coupling is the size of eQVzz/h, for the isotope's tabulated quadrupole moment Q (Stone, IAEA, INDC(NDS)-0833, 2021).", "Spin–orbit coupling is left out, which can move the gradients at and beside In and I. In our tests it moved some heavy elements' by next to nothing, and Bi's in Bi₂Se₃ by over half.", "The remaining notes are on the crystal's structure and ground state.", "The gap of a halide in r²SCAN+rVV10 is typically 25 to 35% too narrow, by our tests."], "caution": "The crystal's structure or ground state is in some doubt; see the notes after the results.", "values": {"sites": {"In": {"Vzz_1e21_V_per_m2": -3.56, "asymmetry": 0.65, "isotope": "115In", "quadrupole_coupling_size_MHz": 66.5, "highest_NQR_line_MHz": 10.7}, "I": {"Vzz_1e21_V_per_m2": 1.39, "asymmetry": 0.58, "Vzz_axis": "along a", "isotope": "127I", "quadrupole_coupling_size_MHz": 23.2, "highest_NQR_line_MHz": 6.58}}}, "structure": {"cell": {"a": 4.83, "b": 12.651, "c": 4.713}, "sites": [["In", "4c", 0, 0.0995, 0.25], ["I", "4c", 0, 0.353, 0.25]], "relaxed_in": "r²SCAN+rVV10", "starting_structure": "a measured one from the Crystallography Open Database"}, "measured": ["The measured quadrupole coupling of its In atoms is 44 MHz, for ¹¹⁵In, at room temperature, by solid-state NMR, on a powder (Hamaed et al., Chemical Science, 2013).", "The measured asymmetry of the field gradient of its In atoms is 0.7 ± 0.1, at room temperature, by solid-state NMR, on a powder (Hamaed et al., Chemical Science, 2013)."], "ground_state": {"method": "r²SCAN+rVV10", "program": "dft", "energy_above_hull_meV_per_atom": 0, "magnetic_order": "none"}, "notes_on_the_results": {"notes": ["By Löwdin's projections, I's p orbital along the axis of Vzz holds 1.72 electrons, and the two across it 1.73 each on average. These counts move charge from anions to cations, so they compare only between sites with like neighbours, and to about 0.03 electron. In our tests an imbalance of under 0.2 electron followed the gradient poorly.", "The remaining notes are on the crystal's structure and ground state.", "Learned potentials relaxed some other structures of this formula and put them higher, and DFT didn't calculate them, so one may still be lower."]}, "run_times": {"this_property": ["r²SCAN+rVV10 single point with electric field gradients (4 atoms, 256 k-points): 6 s on 4 vCPUs (AMD EPYC).", "r²SCAN+rVV10 single point (4 atoms, 256 k-points): 8 s on 4 vCPUs (AMD EPYC).", "Together these used 56 vCPU-seconds."]}}